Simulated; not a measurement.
{"formula": "Li6CuF12", "space_group": "R-3", "property": "electric field gradients and quadrupole couplings", "method": {"name": "r²SCAN", "program": "dft", "known_error": "In our tests on 74 crystals, none a known magnet or with a U, 83 quadrupole couplings lay typically 10% from the measured ones, but small ones can be far off, and in four salts with nearly degenerate d orbitals Fe's Mössbauer splittings were mostly 1.6 to 3 times too large."}, "notes": ["The gradients are for atoms at rest. Vzz is the tensor's principal value of largest size. A coupling is the size of eQVzz/h, for the isotope's tabulated quadrupole moment Q (Stone, IAEA, INDC(NDS)-0833, 2021). A site's number counts its element's sites in the structure's order.", "The gradients are those of the magnetic state, whose order, uneven filling of the orbitals or slight distortion can give a site a gradient or an asymmetry that the structure's symmetry forbids. Where it makes a site's atoms differ, the largest is given. An NQR line leaves out the hyperfine field of that order, which would split it.", "The remaining notes are on the crystal's structure and ground state.", "Without a U, r²SCAN can turn an insulating oxide or halide with moments into a metal.", "r²SCAN can give a metal moments that are too large, or that the real one lacks, and can choose the wrong order."], "caution": "Some of these results are doubtful; see the notes after them.", "values": {"sites": {"Li": {"Vzz_1e21_V_per_m2": -0.12, "asymmetry": 0.61, "isotope": "7Li", "quadrupole_coupling_size_MHz": 0.117, "highest_NQR_line_MHz": 0.062}, "Cu": {"Vzz_1e21_V_per_m2": 0.11, "asymmetry": 0.0, "Vzz_axis": "along c", "isotope": "63Cu", "quadrupole_coupling_size_MHz": 0.563, "highest_NQR_line_MHz": 0.282}, "F1": {"Vzz_1e21_V_per_m2": 28.6, "asymmetry": 0.08}, "F2": {"Vzz_1e21_V_per_m2": 5.06, "asymmetry": 0.68}}}, "structure": {"cell": {"a": 8.694, "c": 8.649}, "sites": [["Li", "18f", 0.0158, 0.2339, 0.6249], ["Cu", "3a", 0, 0, 0], ["F", "18f", -0.0016, 0.8318, 0.1184], ["F", "18f", 0.0141, 0.2184, 0.3941]], "relaxed_in": "r²SCAN", "starting_structure": "a calculated one from the Alexandria database"}, "ground_state": {"method": "r²SCAN", "program": "dft", "energy_above_hull_meV_per_atom": 112, "magnetic_order": "ferromagnetic"}, "notes_on_the_results": {"notes": ["By Löwdin's projections, Cu's d orbitals hold 8.66 electrons, and dxy + dx²−y² − (dxz + dyz)/2 − dz² is 0.00, with z along the axis of Vzz. These counts move charge from anions to cations, so they compare only between sites with like neighbours, and to about 0.03 electron. A positive imbalance makes Vzz more positive, but uneven p orbitals, which aren't counted, often outweigh it.", "At Li, F1 and F2, a coarser mesh of k-points may change the gradient by up to a quarter, or by 0.04 × 10²¹ V/m² where it is small.", "The remaining notes are on the crystal's structure and ground state.", "The ground state's Fermi level lies about 0.1 eV below a gap of about 0.3 eV, with 1 hole between them for every 19 atoms."]}, "run_times": {"this_property": ["r²SCAN single point with electric field gradients, 2 runs (19 atoms, spin-polarised): 22 s (540 k-points) and 66 s (1,088 k-points) on 16 vCPUs.", "r²SCAN single point (19 atoms, 540 k-points, spin-polarised): 68 s on 16 vCPUs (Intel Xeon).", "Together these used 42 vCPU-minutes."]}}